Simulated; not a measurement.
{"material": "Pt(001) on La₂O₃(0001) (A-type sesquioxide structure)", "family": "metal films on oxides and halides", "design": {"metal": "Pt(001)", "substrate": "La2O3(0001)"}, "interface": "Pt(001) on La₂O₃(0001) (A-type sesquioxide structure)", "metal_structure": "fcc", "model": "A clean film on a clean face, at 0 K. It is strained to a common cell with at least six of its atoms to a layer, and never to a smaller one or a multiple of that, even where the two lattices match, so it usually meets the face at many different sites. The work of adhesion is the work to part them, or twice the metal's surface energy if that is less. The contact angle follows from it by the Young–Dupré equation.", "method": "r²SCAN+rVV10 with PAW at 450 eV, in the DFT code. The learned potential PET-MAD searched for the face's reconstruction and the film's placing, and DFT relaxed the lowest that it found, with the ceramic's lower half held and the film's outer layers rigid. There is no dipole correction. Each material's crystal and surface energy, and an insulator's band edges, were calculated once beforehand, and aren't among this design's timed runs.", "check_against_measurements": {"summary": "The work of adhesion was compared with published wetting, mostly read at second hand (Harding 1970, Ogino 1973, Li 1992, Gladkikh 2015, and others). Nearly all is of liquid drops, whose works were divided by 0.78, the median ratio of the liquids' measured tensions to the calculated surface energies. On 46 pairs, changes were 0.73 J/m² off, against 0.84 for predicting none, but changes of substrate alone were no better than predicting none, and Fe, Co and Ni on silica came out about 1 J/m² too low. So the least change is supported only for a change of metal. A single contact angle, fitted to all pairs, does better, at 0.60. Pairs that reacted in the laboratory were left out, though some are allowed here, such as Ti on MgO. The angle was not scored, and the height and the barrier are unchecked. Three pairs that were found later, on Y₂O₃ and BaTiO₃, were missed by 0.4 to 0.6 J/m², and leave those figures nearly as they are. Only 16 of the listed crystals were compared, so the rest are unchecked, as are films of Sb, Bi and compounds.", "properties": {"work of adhesion": {"bar": "missed, with an error in a change of 0.73 J/m² where at most 0.45 was allowed, and 73% of signs right where 80% were needed", "least_change_taken_as_resolved": "0.8 J/m²"}}, "failed": {"a work of adhesion's change between two substrates": "an error in a change of 0.68 J/m², against a bar of 0.45 and 0.60 for predicting no change"}}, "known_limit": "The work to part is the strained film's, while the metal's surface energy is the unstrained one. The contact angle, the cap on the work of adhesion and any interface energy therefore mix the two, and may be biased where the strain changes the film's area by over 5%, as it does in this cell. The size of that bias wasn't calculated.", "work_of_adhesion_J_per_m2": 1.41, "work_to_part_J_per_m2": 1.41, "work_to_part_before_sides_relax_J_per_m2": 2.11, "work_to_part_by_PET_MAD_J_per_m2": 1.1, "given_back_as_sides_relax_J_per_m2": {"film": 0.28, "ceramic": 0.42}, "contact_angle_degrees": 116, "metal_surface_energy_J_per_m2": 2.5, "ceramic_surface_energy_mean_of_both_faces_J_per_m2": 0.98, "first_layer_above_highest_ceramic_atom_angstrom": 1.97, "first_layer_to_nearest_ceramic_atom": {"Pt–O": {"least_angstrom": 2.05, "mean_angstrom": 2.76, "film_atoms": 15, "film_atoms_near_the_least": 6, "near_means_within_angstrom": 0.35}, "Pt–La": {"least_angstrom": 3.01, "mean_angstrom": 3.24, "film_atoms": 15, "film_atoms_near_the_least": 13, "near_means_within_angstrom": 0.35}}, "in_the_top_angstrom_of_a_cell_of_the_bare_face": "1 O and 1 La", "area_angstrom2": 106.9, "film_principal_strains": [-0.0195, -0.0565], "angle_as_laid_between_film_shortest_in_plane_bond_and_face_shortest_repeat_degrees": 0.0, "k_mesh": [3, 2, 1], "electron_barrier_with_HSE06_edges_eV": 2.98, "ceramic_HSE06_gap_on_its_mesh_eV": 5.29, "barrier_range_over_the_middle_atoms_eV": 0.49, "barrier_definition": "The bulk's HSE06 conduction edge, lined up on the electrostatic potential at the slab's middle atoms, less the slab's r²SCAN+rVV10 Fermi level. The range is the span of those atoms' line-ups. That span is between single sites of a thin, relaxed slab, and isn't the mean's error. In 173 test designs the innermost atoms alone moved the mean by at most about 0.25 eV.", "bulk_HSE06_and_r2SCAN_edges_seconds_on_16_CPUs": 53, "structure_relaxed_by_PET_MAD": {"cell_angstrom": [[7.857, 0.0, 0.0], [0.0, 13.609, 0.0], [0.0, 0.0, 29.85]], "elements": ["O", "O", "O", "O", "O", "O", "O", "O", "La", "La", "La", "La", "La", "La", "La", "La", "O", "O", "O", "O", "O", "O", "O", "O", "La", "La", "La", "La", "La", "La", "La", "La", "O", "O", "O", "O", "O", "O", "O", "O", "O", "O", "O", "O", "O", "O", "O", "O", "La", "La", "La", "La", "La", "La", "La", "La", "O", "O", "O", "O", "O", "O", "O", "O", "La", "La", "La", "La", "La", "La", "La", "La", "O", "O", "O", "O", "O", "O", "O", "O", "Pt", "Pt", "Pt", "Pt", "Pt", "Pt", "Pt", "Pt", "Pt", "Pt", "Pt", "Pt", "Pt", "Pt", "Pt", "Pt", "Pt", "Pt", "Pt", "Pt", "Pt", "Pt", "Pt", "Pt", "Pt", "Pt", "Pt", "Pt", "Pt", "Pt", "Pt", "Pt", "Pt", "Pt", "Pt", "Pt", "Pt", "Pt", "Pt", "Pt", "Pt", "Pt", "Pt", "Pt", "Pt", "Pt", "Pt", "Pt", "Pt", "Pt", "Pt", "Pt", "Pt", "Pt", "Pt", "Pt", "Pt", "Pt", "Pt", "Pt"], "positions_angstrom": [[0.006, 2.272, 5.5], [3.934, 2.272, 5.5], [1.97, 5.675, 5.5], [0.006, 9.077, 5.5], [5.898, 5.675, 5.5], [3.934, 9.077, 5.5], [1.97, 12.479, 5.5], [5.898, 12.479, 5.5], [1.982, 1.147, 6.103], [5.91, 1.147, 6.103], [3.946, 4.549, 6.103], [1.982, 7.951, 6.103], [0.018, 4.549, 6.103], [5.91, 7.951, 6.103], [3.946, 11.354, 6.103], [0.018, 11.354, 6.103], [7.838, 13.595, 7.606], [3.91, 13.595, 7.606], [1.945, 3.388, 7.606], [7.838, 6.79, 7.606], [5.874, 3.388, 7.606], [3.91, 6.79, 7.606], [1.945, 10.192, 7.606], [5.874, 10.192, 7.606], [0.004, 2.271, 9.084], [3.933, 2.271, 9.084], [1.968, 5.673, 9.084], [0.004, 9.076, 9.084], [5.897, 5.673, 9.084], [3.933, 9.076, 9.084], [1.968, 12.478, 9.084], [5.897, 12.478, 9.084], [1.964, 1.134, 9.743], [5.893, 1.134, 9.743], [3.929, 4.536, 9.743], [1.964, 7.939, 9.743], [-0.0, 4.536, 9.743], [5.893, 7.939, 9.743], [3.929, 11.341, 9.743], [-0.0, 11.341, 9.743], [0.038, 2.252, 11.492], [3.919, 2.312, 11.486], [1.939, 5.631, 11.433], [-0.054, 9.008, 11.499], [5.862, 5.703, 11.564], [3.944, 9.093, 11.718], [2.042, 12.468, 11.594], [5.925, 12.515, 11.521], [1.982, 1.139, 12.194], [5.89, 1.191, 12.166], [3.872, 4.583, 12.177], [1.903, 7.861, 12.272], [-0.011, 4.532, 12.215], [5.907, 7.929, 12.29], [4.02, 11.393, 12.272], [0.041, 11.277, 12.215], [7.99, 0.156, 13.88], [4.016, 0.316, 13.642], [1.991, 3.456, 13.759], [7.99, 6.465, 13.713], [5.957, 3.305, 13.716], [3.556, 6.558, 13.747], [1.531, 9.808, 13.858], [6.284, 10.621, 13.734], [7.784, 2.219, 15.339], [3.933, 2.337, 15.066], [1.973, 5.563, 15.32], [7.718, 9.24, 15.395], [5.948, 5.798, 15.337], [3.699, 9.056, 15.315], [1.883, 12.593, 15.42], [5.738, 12.487, 15.166], [2.027, 1.282, 16.005], [5.762, 1.171, 15.96], [4.114, 4.5, 15.988], [1.81, 7.792, 16.007], [7.772, 4.472, 16.039], [5.761, 8.051, 14.801], [3.716, 11.312, 14.773], [7.723, 11.631, 16.124], [10.285, 10.147, 18.125], [9.853, 7.545, 18.024], [9.957, 4.567, 18.341], [10.326, 1.83, 17.985], [9.972, 12.739, 18.353], [7.611, 9.682, 18.373], [7.229, 7.022, 18.181], [7.312, 4.316, 18.045], [7.69, 1.536, 18.335], [7.3, 12.378, 18.033], [12.852, 9.366, 18.105], [12.452, 6.717, 18.197], [12.483, 3.887, 17.931], [12.966, 1.015, 17.922], [12.485, 11.989, 18.025], [11.386, 11.166, 20.389], [11.373, 8.391, 20.232], [11.325, 5.671, 20.366], [11.322, 2.954, 20.244], [11.541, 0.319, 20.177], [8.759, 11.198, 20.319], [8.79, 8.434, 20.376], [8.689, 5.783, 20.294], [8.702, 3.068, 20.314], [8.876, 0.335, 20.41], [6.128, 11.05, 20.259], [6.137, 8.305, 20.344], [6.083, 5.549, 20.231], [6.057, 2.877, 20.103], [6.274, 0.113, 20.231], [10.084, 9.794, 22.388], [10.084, 7.072, 22.388], [10.084, 4.35, 22.388], [10.084, 1.628, 22.388], [10.084, 12.516, 22.388], [7.465, 9.794, 22.388], [7.465, 7.072, 22.388], [7.465, 4.35, 22.388], [7.465, 1.628, 22.388], [7.465, 12.516, 22.388], [12.703, 9.794, 22.388], [12.703, 7.072, 22.388], [12.703, 4.35, 22.388], [12.703, 1.628, 22.388], [12.703, 12.516, 22.388], [11.393, 11.155, 24.35], [11.393, 8.433, 24.35], [11.393, 5.711, 24.35], [11.393, 2.99, 24.35], [11.393, 0.268, 24.35], [8.774, 11.155, 24.35], [8.774, 8.433, 24.35], [8.774, 5.711, 24.35], [8.774, 2.99, 24.35], [8.774, 0.268, 24.35], [6.155, 11.155, 24.35], [6.155, 8.433, 24.35], [6.155, 5.711, 24.35], [6.155, 2.99, 24.35], [6.155, 0.268, 24.35]]}, "structure_relaxed_by_DFT": {"cell_angstrom": [[7.857, 0.0, 0.0], [0.0, 13.609, 0.0], [0.0, 0.0, 29.85]], "elements": ["O", "O", "O", "O", "O", "O", "O", "O", "La", "La", "La", "La", "La", "La", "La", "La", "O", "O", "O", "O", "O", "O", "O", "O", "La", "La", "La", "La", "La", "La", "La", "La", "O", "O", "O", "O", "O", "O", "O", "O", "O", "O", "O", "O", "O", "O", "O", "O", "La", "La", "La", "La", "La", "La", "La", "La", "O", "O", "O", "O", "O", "O", "O", "O", "La", "La", "La", "La", "La", "La", "La", "La", "O", "O", "O", "O", "O", "O", "O", "O", "Pt", "Pt", "Pt", "Pt", "Pt", "Pt", "Pt", "Pt", "Pt", "Pt", "Pt", "Pt", "Pt", "Pt", "Pt", "Pt", "Pt", "Pt", "Pt", "Pt", "Pt", "Pt", "Pt", "Pt", "Pt", "Pt", "Pt", "Pt", "Pt", "Pt", "Pt", "Pt", "Pt", "Pt", "Pt", "Pt", "Pt", "Pt", "Pt", "Pt", "Pt", "Pt", "Pt", "Pt", "Pt", "Pt", "Pt", "Pt", "Pt", "Pt", "Pt", "Pt", "Pt", "Pt", "Pt", "Pt", "Pt", "Pt", "Pt", "Pt"], "positions_angstrom": [[0.006, 2.272, 5.5], [3.934, 2.272, 5.5], [1.97, 5.675, 5.5], [0.006, 9.077, 5.5], [5.898, 5.675, 5.5], [3.934, 9.077, 5.5], [1.97, 12.479, 5.5], [5.898, 12.479, 5.5], [1.982, 1.147, 6.103], [5.91, 1.147, 6.103], [3.946, 4.549, 6.103], [1.982, 7.951, 6.103], [0.018, 4.549, 6.103], [5.91, 7.951, 6.103], [3.946, 11.354, 6.103], [0.018, 11.354, 6.103], [7.838, 13.595, 7.606], [3.91, 13.595, 7.606], [1.945, 3.388, 7.606], [7.838, 6.79, 7.606], [5.874, 3.388, 7.606], [3.91, 6.79, 7.606], [1.945, 10.192, 7.606], [5.874, 10.192, 7.606], [0.004, 2.271, 9.084], [3.933, 2.271, 9.084], [1.968, 5.673, 9.084], [0.004, 9.076, 9.084], [5.897, 5.673, 9.084], [3.933, 9.076, 9.084], [1.968, 12.478, 9.084], [5.897, 12.478, 9.084], [1.964, 1.134, 9.743], [5.893, 1.134, 9.743], [3.929, 4.536, 9.743], [1.964, 7.939, 9.743], [0.0, 4.536, 9.743], [5.893, 7.939, 9.743], [3.929, 11.341, 9.743], [0.0, 11.341, 9.743], [0.014, 2.254, 11.532], [3.922, 2.311, 11.529], [1.951, 5.634, 11.458], [-0.033, 9.015, 11.508], [5.879, 5.699, 11.593], [3.934, 9.086, 11.766], [2.017, 12.478, 11.615], [5.898, 12.515, 11.552], [1.978, 1.138, 12.175], [5.884, 1.168, 12.151], [3.9, 4.591, 12.163], [1.906, 7.865, 12.244], [0.004, 4.536, 12.197], [5.92, 7.943, 12.281], [3.985, 11.386, 12.272], [0.023, 11.283, 12.2], [7.909, 0.09, 13.878], [3.962, 0.277, 13.67], [1.926, 3.425, 13.803], [8.024, 6.532, 13.708], [5.946, 3.368, 13.776], [3.618, 6.548, 13.759], [1.56, 9.953, 13.839], [6.252, 10.528, 13.735], [7.772, 2.216, 15.269], [3.908, 2.308, 15.054], [1.97, 5.55, 15.278], [7.751, 9.185, 15.32], [5.921, 5.734, 15.239], [3.755, 9.032, 15.219], [1.884, 12.535, 15.322], [5.775, 12.478, 15.15], [1.98, 1.24, 15.972], [5.738, 1.165, 15.955], [4.09, 4.479, 15.969], [1.868, 7.798, 15.915], [7.777, 4.459, 15.99], [5.796, 7.995, 14.827], [3.766, 11.316, 14.83], [7.743, 11.576, 16.12], [10.345, 10.15, 18.039], [9.849, 7.536, 17.949], [10.002, 4.592, 18.306], [10.206, 1.88, 17.928], [10.045, 12.726, 18.314], [7.674, 9.694, 18.314], [7.229, 7.033, 18.142], [7.345, 4.325, 17.992], [7.568, 1.59, 18.327], [7.379, 12.457, 18.001], [12.914, 9.404, 18.047], [12.455, 6.759, 18.14], [12.539, 3.906, 17.898], [12.826, 1.081, 17.898], [12.579, 12.006, 18.036], [11.426, 11.142, 20.311], [11.386, 8.411, 20.162], [11.338, 5.699, 20.295], [11.346, 2.953, 20.175], [11.49, 0.324, 20.164], [8.802, 11.164, 20.255], [8.805, 8.4, 20.297], [8.688, 5.757, 20.228], [8.742, 3.029, 20.248], [8.824, 0.284, 20.303], [6.175, 11.083, 20.213], [6.144, 8.355, 20.276], [6.084, 5.627, 20.182], [6.089, 2.978, 20.125], [6.216, 0.157, 20.184], [10.085, 9.777, 22.295], [10.085, 7.055, 22.295], [10.085, 4.333, 22.295], [10.085, 1.612, 22.295], [10.085, 12.499, 22.295], [7.466, 9.777, 22.295], [7.466, 7.055, 22.295], [7.466, 4.333, 22.295], [7.466, 1.612, 22.295], [7.466, 12.499, 22.295], [12.704, 9.777, 22.295], [12.704, 7.055, 22.295], [12.704, 4.333, 22.295], [12.704, 1.612, 22.295], [12.704, 12.499, 22.295], [11.395, 11.138, 24.258], [11.395, 8.416, 24.258], [11.395, 5.694, 24.258], [11.395, 2.972, 24.258], [11.395, 0.251, 24.258], [8.776, 11.138, 24.258], [8.776, 8.416, 24.258], [8.776, 5.694, 24.258], [8.776, 2.972, 24.258], [8.776, 0.251, 24.258], [6.156, 11.138, 24.258], [6.156, 8.416, 24.258], [6.156, 5.694, 24.258], [6.156, 2.972, 24.258], [6.156, 0.251, 24.258]]}, "notes_on_the_results": {"warnings": ["The ceramic's top, from which the height is taken, is at its highest O, and 0.35 Å above the bare face's. Of the atoms in its outer 1 Å, 6 of 8 O have risen by 0.14 to 0.35 Å, 3 of 8 La have risen by 0.11 to 0.15 Å, 2 of 8 O have sunk by 0.94 to 0.95 Å and 1 of 8 La has sunk by 0.12 Å. The rest have kept their heights within 0.1 Å."]}, "run_times": ["search of a film's placings with PET-MAD (140 atoms): 98 s on 16 vCPUs (Intel Xeon).", "r²SCAN+rVV10 relaxation of a slab, 5 runs (60 to 140 atoms): 39 to 943 s each on 16 vCPUs (AMD EPYC, Intel Xeon).", "r²SCAN+rVV10 levels of a slab (140 atoms): 110 s on 16 vCPUs (AMD EPYC)."]}